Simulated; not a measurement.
{"step": "CH3I* → CH3* + I*", "face": "hexagonal MoSi₂(10-11)", "about": "Part of a network of reactions for the thermal atomic layer deposition of MoSi2 on itself. The slab was cut from the crystal at rev-vdW-DF2's lattice (a = 4.612, c = 6.600 Å), and is 6.8 Å thick, with its lowest 45% of atoms held and Si outermost. In rev-vdW-DF2 it had the lowest surface energy, by only 0.7%, of 24 endings of 6 low-index faces that aren't polar, each in its smallest cell, at chemical potentials midway between those of the film's equilibria with its two neighbouring solids. In rev-vdW-DF2's tests of this slab with Cl, CO and an adatom, a finer k-mesh than the energies' moved an energy of adsorption by up to 0.02 eV (1.5%), a wider cell (where the site was the same) by 0.02 eV (1.3%), and more held layers by 0.03 eV (2.0%), where the percentages are of those energies' mean size. The solid MoSi2 of a cycle's reactions is the usual form, against which this one's static energy is +0.028 eV an atom in rev-vdW-DF2. The film is taken to be this form of the crystal, though it may grow in another, or be amorphous.", "method": "Plane-wave PAW DFT in our DFT code. rev-vdW-DF2 made the structures and vibrations, from starts that learned potentials proposed, and r²SCAN+rVV10, optB88-vdW and RPBE are single points on those structures. optB88-vdW is close kin to rev-vdW-DF2, so their agreement shows little, and RPBE has no dispersion, so it binds large fragments too weakly. A star marks what is adsorbed. Each fragment is alone in its cell on a clean face, where a film that grows is crowded and rough. Energies are electronic, with no zero-point energy unless they say so. The slab is Mo18Si42, with its lowest 27 atoms held, in a cell of 1.07 nm² by 22.5 Å, with a dipole correction. Its k-mesh is 2×2 shifted for structures and 3×3 for energies, which are extrapolated from a Gaussian smearing of 0.2 eV. Each energy had a search for lower electronic states. rev-vdW-DF2's also tested for a magnet, and the other methods have spin only where it found one. Wavenumbers are with the slab held still, so by the reduced mass the stretch of a bond to one of its atoms is too low, by up to about half where that atom is much the lighter. Reactants and products are each at their lowest found, and apart, from runs that aren't among those timed here. Free molecules and solids were relaxed in rev-vdW-DF2 too, in cells and meshes of their own, and each method has one cutoff for them and the slab. Atoms count as bonded within 1.22 times the sum of their covalent radii plus 0.1 Å, and hollows of different stacking aren't told apart.", "search": "The learned potential PET-MAD began 18 scans and 40 guesses with the bonds half made, and refined the lowest, which it also tried at 24 other places. Another learned potential climbed from 32 copies of the lowest tops. DFT tried 4 of the lowest paths, and a lower one may exist. Moves between sites and conformers are taken to be faster than the step. One calculator jumped between all these structures, which is the likely cause of any warning on its trajectory's energy.", "known_errors": ["Against 15 barriers of small molecules on Ru, Rh, Ir and NiAl, derived from measurements (three are those of functionals that match molecular beams, one of them RPBE), the mean absolute error was 0.41 eV (46% of the mean size) in rev-vdW-DF2, 0.50 (55%) in r²SCAN+rVV10, 0.35 (39%) in optB88-vdW and 0.16 (18%) in RPBE. On average rev-vdW-DF2 put the 7 from the gas 0.56 eV (77%) too low, the 5 splittings on the surface 0.29 eV (31%) too low and the 3 recombinations 0.28 eV (22%) too high. In rev-vdW-DF2, 29 differences between them of over 0.2 eV (0.87 on average) were 58% off, and 86% had the right sign. So rev-vdW-DF2 missed our pass mark (0.2 eV and 25%, with differences under 50% off and 85% right in sign). RPBE met it. Trends between faces are barely tested. No measured case had a halogen, a precursor or a large ligand, or was on Mo or a silicide.", "A random 162 steps were searched again on PET-MAD alone, about three times as hard and from another seed. In rev-vdW-DF2 its top was over 0.1 eV lower (about 14% of a typical barrier) in 24, and that much higher in 11. Only 10 of the lower ones were converged saddles that lead to the products, and those were at most 0.5 eV lower.", "As a test of the program alone, VASP made r²SCAN+rVV10 single points on the same structures for 1099 steps of smaller fragments without spin. Its barriers differed from our DFT code's by a mean 0.004 eV (0.6% of their mean size), and by at most 0.03."], "outcome": "The top is a saddle that was converged on DFT's forces, with a negative curvature along its mode. DFT relaxations from its two sides gave the structures before and after it. Those could stop at 0.05 eV/Å, so either may be a shelf and no true minimum.", "top_above_the_reactants_eV": {"rev-vdW-DF2": 0.61, "r²SCAN+rVV10": 0.66, "optB88-vdW": 0.62, "RPBE": 0.81, "range": "0.20 eV, 30% of their mean size (0.05 eV without RPBE)"}, "top_above_the_free_molecule_eV": {"rev-vdW-DF2": 0.1, "r²SCAN+rVV10": 0.14, "optB88-vdW": 0.07, "RPBE": 0.88, "range": "0.81 eV, 272% of their mean size (0.07 eV without RPBE)", "signs": "agree"}, "reaction_energy_eV": {"rev-vdW-DF2": -1.73, "r²SCAN+rVV10": -2.02, "optB88-vdW": -1.68, "RPBE": -1.49, "range": "0.53 eV, 31% of their mean size (0.34 eV without RPBE)", "signs": "agree"}, "rates": {"about": "By transition-state theory, at kT/h over the highest in free energy of the top and the two sides, with no tunnelling, diffusion or count of equivalent paths. Where two fragments meet, a constant is per site, and is to be multiplied by both coverages. The adsorbate's atoms vibrate harmonically on a rigid slab, with imaginary modes and those under 50 cm⁻¹ raised to that, which understates the entropy of what is loosely bound.", "°C": [200, 300, 400], "forward": {"rev-vdW-DF2_zero_point_change_to_the_top_eV": -0.04, "rev-vdW-DF2_prefactor_over_the_top_at_300_°C_per_s": "5.5e+11", "log10_rate_constant_per_s": {"rev-vdW-DF2": [5.6, 6.7, 7.5], "r²SCAN+rVV10": [5.1, 6.3, 7.1], "optB88-vdW": [5.5, 6.6, 7.4], "RPBE": [3.5, 5.0, 6.0], "range": [2.1, 1.7, 1.5], "range_without_RPBE": [0.5, 0.4, 0.4]}}, "backward": {"rev-vdW-DF2_zero_point_change_to_the_top_eV": -0.03, "rev-vdW-DF2_prefactor_over_the_top_at_300_°C_per_s": "7.5e+12", "log10_rate_constant_per_s": {"rev-vdW-DF2": [-11.8, -7.5, -4.4], "r²SCAN+rVV10": [-15.5, -10.5, -7.0], "optB88-vdW": [-11.4, -7.2, -4.2], "RPBE": [-11.4, -7.1, -4.1], "range": [4.1, 3.4, 2.9], "range_without_RPBE": [4.1, 3.3, 2.8]}}, "from_the_gas": {"about": "Of an ideal gas that is trapped at every collision, and then either leaves or takes this step, on 15 sites a nm².", "collisions_per_site_and_s_at_10_Pa": [6800.0, 6200.0, 5700.0], "log10_chance_per_collision": {"rev-vdW-DF2": [-4.5, -4.1, -3.8], "r²SCAN+rVV10": [-4.8, -4.4, -4.1], "optB88-vdW": [-4.1, -3.8, -3.6], "RPBE": [-12.8, -11.0, -9.7], "range": [8.7, 7.2, 6.1], "range_without_RPBE": [0.7, 0.6, 0.5]}}}, "in_rev-vdW-DF2": {"apart": {"CH3I*": "no bond to the slab", "CH3*": "C to 1 Si", "I*": "I to 1 Mo and 1 Si"}, "along_the_path": {"before": {"eV_against_the_top_on_the_structures_mesh": -0.61, "parting_C1–I5_Å": 2.15, "bonded": "no bond to the slab"}, "top": {"eV_against_the_top_on_the_structures_mesh": 0.0, "parting_C1–I5_Å": 2.54, "bonded": "I to 1 Si"}, "after": {"eV_against_the_top_on_the_structures_mesh": -1.9, "parting_C1–I5_Å": 3.94, "bonded": "C to 1 Si; H to 1 Mo; I to 1 Si"}}, "at_the_top": {"bonds_to_the_slab_Å": {"I5–Si(s)": [2.89]}, "own_bonds_Å": {"C1–H2": 1.09, "C1–H3": 1.08, "C1–H4": 1.09, "C1–I5": 2.54}, "bader_charge_e": -0.13, "bader_charges_e": {"C1": -0.18, "H2": 0.06, "H3": 0.09, "H4": 0.08, "I5": -0.17}, "work_function_eV": {"clean": 5.07, "with_it": 4.86}, "largest_move_of_a_slab_atom_Å": 0.23, "wavenumbers_cm-1": "378i 33 48 81 164 185 241 747 850 888 1307 1349 2944 3121 3183", "structure_Å": "C1 0.00 0.00 1.70; H2 0.05 0.98 1.22; H3 0.28 -0.91 1.19; H4 -0.61 -0.07 2.60; I5 2.42 0.37 2.39; Si(s) 2.48 0.32 -0.50"}}, "notes": ["No barrier was sought between the gas and its adsorbed state."], "notes_on_the_results": {"doubts": ["I* moves an atom of the slab by 0.85 Å, so it doesn't simply lie on the face as that was cut."]}, "run_times": ["a search for a fragment's poses with the learned potential PET-MAD (65 atoms): 126 s on 16 vCPUs (AMD EPYC).", "a search for a step's saddles with the learned potential PET-MAD (65 atoms): 500 s on 16 vCPUs (AMD EPYC).", "rev-vdW-DF2 search for a saddle and its ends in our DFT code, with the learned potential PET-MAD choosing the steps, 2 runs (65 atoms): 566 to 844 s each on 16 vCPUs (AMD EPYC, Intel Xeon).", "rev-vdW-DF2 relaxation of a slab in our DFT code (60 atoms): 35 s on 16 vCPUs (Intel Xeon).", "rev-vdW-DF2 single point on a slab in our DFT code, with a search for lower electronic states, 3 runs (60 to 65 atoms): 17 to 235 s each on 16 vCPUs (AMD EPYC).", "r²SCAN+rVV10 single point on a slab in our DFT code, with a search for lower electronic states, 2 runs (60 to 65 atoms): 61 to 171 s each on 16 vCPUs (AMD EPYC, Intel Xeon).", "optB88-vdW single point on a slab in our DFT code, with a search for lower electronic states, 2 runs (60 to 65 atoms): 48 to 101 s each on 16 vCPUs (Intel Xeon).", "RPBE single point on a slab in our DFT code, with a search for lower electronic states, 2 runs (60 to 65 atoms): 17 to 34 s each on 16 vCPUs (AMD EPYC, Intel Xeon).", "searches for saddles and their ends with a learned potential, and not DFT (65 atoms): 21 s on one shared H100.", "rev-vdW-DF2 force constants of an adsorbate by finite differences in our DFT code (65 atoms): 234 s on 16 vCPUs (AMD EPYC)."]}